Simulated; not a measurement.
{"formula": "TbCuGe", "space_group": "P6_3mc", "property": "orbital make-up of the electronic states", "method": {"name": "r²SCAN, with Löwdin's projections of the states", "program": "our DFT code", "known_error": "In our tests on 61 crystals, our DFT code and VASP agreed within 0.05 eV on a centre and 1 point on a share nine times in ten, but another choice of orbitals often changes a share by 10 to 60% of itself, and typically moves a centre by 0.1 eV, or by 0.3 for an early metal's d and 0.7 for a metal's p."}, "notes": ["Our DFT code projects the states on free atoms' orbitals, made orthogonal by Löwdin's method, and our own script averages over energy, so counts and shares are approximate.", "A shell's centre is the mean energy of the middle 80% of its filled states, over all its element's atoms, and its marks are the means around their 10% and 90% points. Its count includes its share of the bonds, so a formally empty shell has one too.", "Energies are from the Fermi level, and states are counted down to −12 eV, or −17 for Tb 5d, Ge 4s and Ge 4p. A shell may have gaps between its marks, so its centre is a mean and needn't be a level. Weight in a distant band can pull a mark far out, and the centre too.", "Densities of states are of both spins, and are converged to about 5%, except beside narrow peaks and in dips. Those at the Fermi level are averaged over about 0.1 eV, so beside a steep edge they take in its tail.", "The rest of the states lies in shells that aren't named, such as most elements' outer s, or in no orbital, as between the atoms. Most metals' empty p shells aren't projected on, so their neighbours' counts and shares take in part of that weight.", "The d shell of Tb is wide enough to take in part of the neighbours' states, so its weight in the filled states and at the Fermi level can be too high.", "The remaining notes are on the crystal's structure and ground state.", "Tb is calculated as trivalent, with its 4f electrons held in the core, so their moment and levels are left out. Its PAW file is pslibrary's, regenerated with an added f projector that was set by agreement with VASP."], "values": {"filled_shells": {"Tb 5d": {"electrons_per_atom": 2.1, "centre_eV": -2.9, "lower_mark_eV": -7.7, "upper_mark_eV": -0.8}, "Cu 3d": {"electrons_per_atom": 9.7, "centre_eV": -3.58, "lower_mark_eV": -4.3, "upper_mark_eV": -2.6}, "Ge 4s": {"electrons_per_atom": 1.4, "centre_eV": -9.11, "lower_mark_eV": -9.9, "upper_mark_eV": -5.4}, "Ge 4p": {"electrons_per_atom": 3.4, "centre_eV": -2.79, "lower_mark_eV": -5.1, "upper_mark_eV": -1.0}}, "states_at_the_fermi_level_per_eV_per_atom": 0.22, "mean_states_per_eV_per_atom_in_ranges_from_the_fermi_level": {"−1.5 to 0 eV": 0.48, "−0.3 to 0 eV": 0.11, "0 to 0.3 eV": 0.59, "0 to 1.5 eV": 0.43}, "shares_at_the_fermi_level_percent": {"Tb 5d": 63, "Ge 4p": 16, "Cu 3d": 10, "Ge 4s": 1, "the rest": 10}, "states_at_the_fermi_level_per_eV_per_atom_of_its_element": {"Tb 5d": 0.41, "Cu 3d": 0.066, "Ge 4s": 0.004, "Ge 4p": 0.1}}, "structure": {"cell": {"a": 4.2, "c": 7.496}, "sites": [["Tb", "2a", 0, 0, 0], ["Cu", "2b", "1/3", "2/3", 0.2361], ["Ge", "2b", "1/3", "2/3", 0.7621]], "relaxed_in": "r²SCAN", "starting_structure": "a calculated one from the Materials Project"}, "ground_state": {"method": "r²SCAN", "program": "our DFT code", "energy_above_hull_meV_per_atom": 0, "magnetic_order_without_4f_moments": "none"}, "notes_on_the_results": {"notes": ["Within 1.5 eV of the Fermi level the density of states, per eV and atom and averaged over about 0.1 eV, is highest (1.08) at −1.05 eV. It stays above half of that from −1.88 to −0.88 eV, which reaches beyond those 1.5 eV. Within 1.5 eV of the Fermi level it is lowest (0.097) at −0.25 eV."]}, "run_times": {"this_property": ["Our DFT code, r²SCAN single point with density of states (6 atoms, 500 k-points, 2,916-point k-mesh for the density of states): 48 s on 4 vCPUs (AMD EPYC)."]}}